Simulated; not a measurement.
{"formula": "ScRhO3", "space_group": "P2_1/c", "property": "Bader charges", "method": {"name": "r²SCAN, with Bader's analysis of the density", "program": "our DFT code", "known_error": "In our tests on over 100 crystals, our DFT code's and VASP's mean charges of an element differed by 0.01 e in the median, and by about 0.3 e at most, in perchlorates, where our DFT code's match a calculation with all the electrons."}, "notes": ["Sites are numbered by element in the order of the structure's list, and are given only where an element's atoms differ by 0.05 e or more.", "A Bader charge is not an oxidation state: in a salt it's usually smaller, and in an alloy it also counts how the atoms share the space.", "Our own script averages the atoms' charges, and gives any maximum of the density on a bond between two like atoms of a non-metal or metalloid to those atoms.", "The remaining notes are on the crystal's structure and ground state.", "In our tests on compounds of Rh, Ir, Pd, Pt or Au with oxygen or a halogen, the gap in r²SCAN was typically 30 to 50% narrower than HSE06's, which may itself be too wide."], "structure": {"cell": {"a": 7.466, "b": 7.45, "c": 10.293, "beta": 133.11}, "sites": [["Sc", "4e", 0.0639, 0.2342, 0.2891], ["Sc", "4e", 0.432, 0.7409, 0.7252], ["Rh", "2a", 0, 0, 0], ["Rh", "2b", 0.5, 0, 0], ["Rh", "2c", 0, 0, 0.5], ["Rh", "2d", 0.5, 0, 0.5], ["O", "4e", 0.0734, 0.7483, 0.9643], ["O", "4e", 0.1471, 0.5452, 0.7535], ["O", "4e", 0.2139, 0.5985, 0.2535], ["O", "4e", 0.2923, 0.1009, 0.5456], ["O", "4e", 0.3484, 0.0361, 0.1081], ["O", "4e", 0.4251, 0.25, 0.3899]], "relaxed_in": "r²SCAN", "starting_structure": "a calculated one from the Materials Project"}, "values": {"mean_charges_e": {"Sc": 2.1, "Rh": 1.32, "O": -1.14}, "charges_of_unlike_sites_e": {"Rh1": 1.31, "Rh2": 1.31, "Rh3": 1.35, "Rh4": 1.29}, "mean_basin_volumes_Å3": {"Sc": 8.4, "Rh": 11.9, "O": 10.7}}, "ground_state": {"method": "r²SCAN", "program": "our DFT code", "energy_above_hull_meV_per_atom": 2, "magnetic_order": "none"}, "notes_on_the_results": {"notes": ["The remaining notes are on the crystal's structure and ground state.", "An estimate puts this formula's other structure higher. It rests on a stored DFT result in our DFT code's r²SCAN+rVV10, shifted by a fit to the scale of our DFT code's r²SCAN. Only the shift depends on a structure that a learned potential relaxed."]}, "run_times": {"this_property": ["Our DFT code, r²SCAN single point with Bader charges (40 atoms, 96 k-points): 21 s on 16 vCPUs (AMD EPYC)."]}}